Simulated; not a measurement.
{"formula": "BaCaS2", "space_group": "P6_3/mmc", "property": "refractive index and optical absorption", "method": {"name": "r²SCAN+rVV10 by independent particles, moved to HSE06's gap, without excitons, local fields, phonons or spin–orbit coupling", "program": "dft", "known_error": "In our tests on 54 crystals with direct gaps over 1.2 eV, it missed the refractive index measured below the gap by 3% on average, while Abbe numbers were about a quarter too high, and absorption near the edge was often only half the measured."}, "notes": ["The onsets share the error of HSE06's gap. In our tests on 150 semiconductors to which it gave 1 to 4 eV, HSE06 missed the measured gap by 0.3 eV on average, and was up to about 1 eV too narrow in ionic ones.", "The remaining notes are on the crystal's structure and ground state.", "The gap in r²SCAN+rVV10 is typically 20 to 30% too narrow, by our tests."], "values": {"refractive_index_at_long_wavelengths": 2.15, "electronic_permittivity": 4.64, "refractive_index_at_589_nm": 2.25, "refractive_index_at_589_nm_by_polarisation": {"across c": 2.22, "along c": 2.29}, "birefringence_at_long_wavelengths": 0.046, "birefringence_at_589_nm": 0.068, "abbe_number": 17, "onset_of_direct_absorption_at_1_per_μm_eV": 3.65, "onset_above_band_gap_eV": 0.67, "onset_of_direct_absorption_at_10_per_μm_eV": 3.81, "direct_absorption_at_589_nm_per_μm": 0, "efficiency_of_an_ideal_solar_cell_0.5_μm_thick_by_direct_absorption_percent": 0.6}, "structure": {"cell": {"a": 4.195, "c": 14.248}, "sites": [["Ba", "2c", "1/3", "2/3", 0.25], ["Ca", "2a", 0, 0, 0], ["S", "4f", "1/3", "2/3", 0.6106]], "relaxed_in": "r²SCAN+rVV10", "starting_structure": "a calculated one from the Alexandria database"}, "ground_state": {"method": "r²SCAN+rVV10", "program": "dft", "energy_above_hull_meV_per_atom": 62, "magnetic_order": "none"}, "notes_on_the_results": {"notes": ["Every transition is moved up by 0.67 eV, which makes the least direct gap 3.65 eV, as in HSE06. The band gap in HSE06 is 2.98 eV, and without phonons nothing is absorbed between the two.", "The transition across r²SCAN+rVV10's least direct gap, at M, is allowed: its Kane energy 2|p|²/m is 1.27 eV, as a mean over polarisations (0.00 across c and 3.8 along c).", "Some polarisation reaches 1 per μm at 3.65 eV, and at 3.78 eV all of them do, a spread of 0.13 eV. By axis, it is first reached at 3.78 eV across c and 3.65 eV along c.", "Up to 11 eV, the mean ε₂, smoothed by 0.1 eV, has peaks of 3.4 at 4.5 eV and 8.1 at 7.4 eV.", "Sunlight (AM1.5G) offers 2.0 mA/cm² above the band gap of 2.98 eV, of which a film 500 nm thick on a mirror, with no reflection at its front, absorbs 0.2 by direct transitions. With only the radiative loss of a perfect absorber with that gap, a film's efficiency would be 0.6%. With so indirect a gap a real film also absorbs with a phonon's help, as silicon does, and could be far more efficient."]}, "run_times": {"this_property": ["HSE06 single point (8 atoms, 72 k-points): 14 s on 16 vCPUs (Intel Xeon).", "r²SCAN+rVV10 single point with independent-particle optics (8 atoms, 98 k-points, 92 bands, k·p interpolation between the k-points): 36 s on 4 vCPUs (AMD EPYC).", "r²SCAN+rVV10 single point with independent-particle optics (8 atoms, 98 k-points, 1 k-point for the optics, 38 empty bands): 15 s on 4 vCPUs (AMD EPYC).", "Together these used 7.1 vCPU-minutes."]}}